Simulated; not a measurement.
{"formula": "Bi3O2(PO4)2", "space_group": "P-1", "property": "refractive index and optical absorption", "method": {"name": "r²SCAN by independent particles, moved to HSE06's gap, without excitons, local fields, phonons or spin–orbit coupling", "program": "dft", "known_error": "We have no test on magnets, and in our tests on 54 other crystals with direct gaps over 1.2 eV, it missed the refractive index measured below the gap by 3% on average."}, "notes": ["The onsets share the error of HSE06's gap. We have no test on such magnets, and in our tests on 44 magnetic insulators of 3d metals HSE06 missed the measured gap by 0.7 eV on average.", "The remaining notes are on the crystal's structure and ground state.", "r²SCAN can choose the wrong magnetic order, or give one to a crystal that really has none."], "caution": "Some of these results are doubtful; see the notes after them.", "values": {"refractive_index_at_long_wavelengths": 2.52, "electronic_permittivity": 6.36, "refractive_index_at_589_nm": 2.02, "refractive_index_at_589_nm_by_polarisation": {"at 54° from c": 1.69, "at 21° from a": 2.09, "at 26° from b": 2.38}, "birefringence_at_long_wavelengths": 0.398, "birefringence_at_589_nm": 0.686, "abbe_number": null, "onset_of_direct_absorption_at_1_per_μm_eV": 1.08, "onset_above_band_gap_eV": 0.01, "onset_of_direct_absorption_at_10_per_μm_eV": 1.23, "direct_absorption_at_589_nm_per_μm": 19, "efficiency_of_an_ideal_solar_cell_0.5_μm_thick_by_direct_absorption_percent": 31.6}, "structure": {"cell": {"a": 6.863, "b": 7.075, "c": 9.209, "alpha": 111.94, "beta": 106.88, "gamma": 90.74}, "sites": [["Bi", "2i", 0.1959, 0.3282, 0.4036], ["Bi", "2i", 0.2293, 0.105, 0.977], ["Bi", "2i", 0.2745, 0.7271, 0.1978], ["P", "2i", 0.2313, 0.4663, 0.7944], ["P", "2i", 0.3154, 0.8647, 0.5991], ["O", "2i", 0.0697, 0.4855, 0.6448], ["O", "2i", 0.1004, 0.9618, 0.1248], ["O", "2i", 0.1224, 0.3389, 0.8597], ["O", "2i", 0.134, 0.8832, 0.6657], ["O", "2i", 0.2134, 0.3831, 0.184], ["O", "2i", 0.2708, 0.9312, 0.4514], ["O", "2i", 0.3256, 0.6755, 0.9392], ["O", "2i", 0.3771, 0.6467, 0.5396], ["O", "2i", 0.3928, 0.3568, 0.7221], ["O", "2i", 0.504, -0.002, 0.746]], "relaxed_in": "r²SCAN", "starting_structure": "a calculated one from the Materials Project"}, "ground_state": {"method": "r²SCAN", "program": "dft", "energy_above_hull_meV_per_atom": 55, "magnetic_order": "antiferromagnetic"}, "notes_on_the_results": {"notes": ["Every transition is moved up by 0.70 eV, which makes the least direct gap 1.08 eV, as in HSE06. That is also its band gap, to within 0.02 eV.", "The transition across r²SCAN's least direct gap is weak: its Kane energy 2|p|²/m is 0.02 eV, as a mean over polarisations. No transition at that point up to 3.0 eV higher has a mean Kane energy of 1 eV.", "The polarisations' onsets lie close together: their spread, from where one reaches 1 per μm to where all do, is 0.03 eV.", "Up to 8 eV, the mean ε₂, smoothed by 0.1 eV, has peaks of 4.2 at 1.3 eV and 4.0 at 2.0 eV.", "Light of 589 nm lies above the direct gap, so the index there is the real part of a complex one, which we haven't tested and which can change fast with the wavelength. The mean index doesn't rise from 656 nm to 486, where it is 2.39 and 1.85, so it has no Abbe number.", "Sunlight (AM1.5G) offers 45.1 mA/cm² above the band gap of 1.06 eV, of which a film 500 nm thick on a mirror, with no reflection at its front, absorbs 44.6. With only the radiative loss of a perfect absorber with that gap, a film's efficiency would be 31.6%. That is as uncertain as the absorption near the edge.", "The shift exceeds the gap that it corrects, so the strength of the absorption near the edge is uncertain. Where that absorption is strong, the index is uncertain too, even at long wavelengths. In a magnet one shift for all transitions is crude, and those within an ion's own shell, which colour many such crystals, are missing. Local fields, which are strong in a molecule or a molecular ion, would lower the index most along its bonds, and can halve the birefringence. If p, d or f levels of Bi form a band edge, spin–orbit coupling mixes them, which can brighten a weak or forbidden transition, though not one that parity forbids.", "The remaining notes are on the crystal's structure and ground state.", "Learned potentials relaxed some other structures of this formula and put them higher, and DFT didn't calculate them, so one may still be lower.", "The ground state's band edges weren't searched for again with spin–orbit coupling, so its gap with that may be too wide.", "In r²SCAN, a gap as narrow as this crystal's is often half the real one, or less.", "By the formula's charges, its Bi has a partly filled s shell, so in the real crystal those ions may split into two valences, and have no moments. In our tests the lowest forms of BaBiO₃, SrBiO₃ and BiO₂ had two Bi sites and no moments."]}, "run_times": {"this_property": ["HSE06 single point with band energies (60 atoms, 8 k-points, bands at 7 k-points, spin-polarised): 74 s on 32 vCPUs (AMD EPYC).", "r²SCAN single point with independent-particle optics (60 atoms, 60 k-points, 401 bands, k·p interpolation between the k-points, spin-polarised): 4.6 min on 16 vCPUs (AMD EPYC).", "r²SCAN single point with independent-particle optics (60 atoms, 60 k-points, 1 k-point for the optics, 68 empty bands, spin-polarised): 1.8 min on 16 vCPUs (AMD EPYC).", "Together these used 2.4 vCPU-hours."]}}